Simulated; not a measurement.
{"formula": "CuAlP2Se6", "space_group": "R3", "property": "infrared spectrum", "method": {"name": "r²SCAN+rVV10, from the harmonic vibrations at Γ and the Born charges, with the response to a field in r²SCAN", "program": "dft", "known_error": "In our tests of r²SCAN on 200 measured infrared and Raman lines of 41 crystals, half of the frequencies were within 1.6% and nine in ten within 7%, soft ones worst, but no intensity was compared with a measurement."}, "notes": ["By symmetry, the optical modes are 9A + 9E, seen in both Raman and infrared spectra.", "Only a few kinds of bond are examined in naming a mode's motion, so it may also stretch others.", "The lines are at their harmonic, transverse frequencies. Stability away from Γ wasn't calculated. Intensities are areas, averaged over directions and for a mole of the formula as it's written. A relative one has the largest as 100. Brackets give the direction of the field that is absorbed. Only the main shares of the kinetic energy are given.", "The remaining notes are on the crystal's structure and ground state.", "r²SCAN+rVV10 puts Cu's and Ag's filled d levels too high, so such a compound's gap is typically 0.6 to 1.1 eV too narrow, and can close."], "caution": "The crystal's structure or ground state is in some doubt; see the notes after the results.", "values": {"infrared_active_lines": 18, "strongest_line_cm-1": 250, "its_intensity_km_per_mol": 1228, "total_intensity_km_per_mol": 2120, "highest_polar_longitudinal_frequency_cm-1": 486, "lines": [{"frequency_cm-1": 47, "symmetry": "A (∥ c)", "relative_intensity": 0, "raman_active": true, "kinetic_energy": "Cu 83%"}, {"frequency_cm-1": 58, "symmetry": "E (⊥ c)", "relative_intensity": 0, "raman_active": true, "kinetic_energy": "Se 83%"}, {"frequency_cm-1": 81, "symmetry": "A (∥ c)", "relative_intensity": 0, "raman_active": true, "kinetic_energy": "Se 97%"}, {"frequency_cm-1": 93, "symmetry": "E (⊥ c)", "relative_intensity": 4, "raman_active": true, "kinetic_energy": "Se 89%"}, {"frequency_cm-1": 124, "symmetry": "E (⊥ c)", "relative_intensity": 0, "raman_active": true, "kinetic_energy": "Se 89%"}, {"frequency_cm-1": 138, "symmetry": "A (∥ c)", "relative_intensity": 0, "raman_active": true, "kinetic_energy": "Se 59%, P 30%"}, {"frequency_cm-1": 145, "symmetry": "E (⊥ c)", "relative_intensity": 0, "raman_active": true, "kinetic_energy": "Se 76%"}, {"frequency_cm-1": 158, "symmetry": "A (∥ c)", "relative_intensity": 0, "raman_active": true, "kinetic_energy": "Se 98%"}, {"frequency_cm-1": 162, "symmetry": "E (⊥ c)", "relative_intensity": 0, "raman_active": true, "kinetic_energy": "Se 83%"}, {"frequency_cm-1": 177, "symmetry": "A (∥ c)", "relative_intensity": 0, "raman_active": true, "kinetic_energy": "Se 92%"}, {"frequency_cm-1": 215, "symmetry": "A (∥ c)", "relative_intensity": 0, "raman_active": true, "kinetic_energy": "Se 96%"}, {"frequency_cm-1": 225, "symmetry": "E (⊥ c)", "relative_intensity": 1, "raman_active": true, "kinetic_energy": "Se 52%, Cu 47%"}, {"frequency_cm-1": 250, "symmetry": "E (⊥ c)", "relative_intensity": 100, "raman_active": true, "kinetic_energy": "Al 79%, Se 19%"}, {"frequency_cm-1": 267, "symmetry": "A (∥ c)", "relative_intensity": 1, "raman_active": true, "kinetic_energy": "Se 47%, Al 28%, P 25%"}, {"frequency_cm-1": 353, "symmetry": "A (∥ c)", "relative_intensity": 16, "raman_active": true, "kinetic_energy": "Al 51%, P 29%, Se 19%"}, {"frequency_cm-1": 419, "symmetry": "E (⊥ c)", "relative_intensity": 31, "raman_active": true, "kinetic_energy": "P 82%, Se 17%", "motion": "stretches P–Se"}, {"frequency_cm-1": 447, "symmetry": "E (⊥ c)", "relative_intensity": 17, "raman_active": true, "kinetic_energy": "P 82%, Se 16%", "motion": "stretches P–Se"}, {"frequency_cm-1": 486, "symmetry": "A (∥ c)", "relative_intensity": 0, "raman_active": true, "kinetic_energy": "P 97%", "motion": "stretches P–P"}]}, "structure": {"cell": {"a": 6.299, "c": 20.07}, "sites": [["Cu", "3a", 0, 0, 0], ["Al", "3a", 0, 0, 0.4033], ["P", "3a", 0, 0, 0.6747], ["P", "3a", 0, 0, 0.7848], ["Se", "9b", 0.0105, 0.3477, 0.1454], ["Se", "9b", 0.0252, 0.6497, 0.9774]], "relaxed_in": "r²SCAN+rVV10", "starting_structure": "a calculated one from the Materials Project"}, "ground_state": {"method": "r²SCAN+rVV10", "program": "dft", "energy_above_hull_meV_per_atom": 0, "magnetic_order": "none"}, "notes_on_the_results": {"notes": ["The Born charges, as means over directions and each element's atoms, are 0.55 for Cu, 3.04 for Al, 1.69 for P and −1.16 for Se. A line's dipole needn't follow from the mean Born charges, since their principal values run from 2.03 to 3.55 for Al, from 0.67 to 2.36 for P and from −1.95 to −0.52 for Se.", "The remaining notes are on the crystal's structure and ground state.", "The crystal's relaxation moved far from the starting structure."]}, "run_times": {"this_property": ["r²SCAN+rVV10 finite-difference Γ-point phonons with their ground state (10 atoms, 81 k-points): 89 s on 16 vCPUs (AMD EPYC).", "r²SCAN DFPT permittivity and Born charges with their ground state (10 atoms, 81 k-points, further k-points of its own for the field's response): 3.8 min on 4 vCPUs (Intel Xeon Platinum 8488C).", "Together these used 39 vCPU-minutes."]}}